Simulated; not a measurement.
{"formula": "ZrZnAl", "space_group": "P6_3/mmc", "property": "plasma frequency and Fermi velocity", "method": {"name": "r²SCAN", "program": "The DFT code and BoltzTraP2 26.3.1", "known_error": "In our tests on 28 metals, its plasma frequencies missed the measured ones by 13% in the median and were mostly too high, most of all in the magnets Fe and FeSn, at 1.7 and 2.6 times the measured."}, "notes": ["BoltzTraP2 interpolated the bands from 2535 irreducible k-points. The sums over the Fermi surface are at 300 K, without spin–orbit coupling. The plasma frequency is Drude's, unscreened. All electrons are taken to have one mean free path λ, which isn't calculated. Correlations that make electrons heavier are left out."], "structure": {"cell": {"a": 4.325, "c": 6.453}, "sites": [["Zr", "2a", 0, 0, 0], ["Zn", "2c", "1/3", "2/3", 0.25], ["Al", "2d", "1/3", "2/3", 0.75]], "relaxed_in": "r²SCAN", "starting_structure": "a calculated one from the Alexandria database"}, "values": {"plasma_frequency_eV": 4.07, "rms_fermi_velocity_1e5_m_per_s": 5.74, "resistivity_times_mean_free_path_1e-16_ohm_m2": 17.6, "lowest_plasma_frequency_eV": 2.87, "highest_plasma_frequency_eV": 5.76, "resistivity_times_mean_free_path_along_best_axis_1e-16_ohm_m2": 9.54, "resistivity_times_mean_free_path_along_worst_axis_1e-16_ohm_m2": 30.5}, "ground_state": {"method": "r²SCAN", "program": "dft", "energy_above_hull_meV_per_atom": 15, "magnetic_order": "none"}, "notes_on_the_results": {"notes": ["The plasma frequency is 2.87 eV in the ab plane and 5.76 along c, with a root mean square of 4.07. On their own k-mesh, these sums have 0.34 states per eV and atom at the Fermi level.", "The resistivity times λ is 30.5 × 10⁻¹⁶ Ω m² in the ab plane and 9.54 along c, with a harmonic mean of 17.6.", "The remaining notes are on the crystal's structure and ground state.", "The crystal lies 15 meV per atom above another structure of this formula, one built by analogy with a form of HfZnAl, in space group Imma."]}, "run_times": {"this_property": ["r²SCAN single point with band energies, 6 runs (6 atoms, 486 k-points): from 7 s (bands at 64 k-points) to 16 s (bands at 320 k-points) on 4 vCPUs (AMD EPYC), summing to 65 s.", "r²SCAN single point with band energies, 3 runs (6 atoms, 486 k-points): from 5 s (bands at 384 k-points) to 20 s (bands at 2,535 k-points) on 16 vCPUs (AMD EPYC), summing to 35 s.", "BoltzTraP2, band interpolation and Boltzmann transport, 5 runs (6 atoms): from 6 s (5 bands, 64 irreducible k-points) to 60 s (6 bands, 2,535 irreducible k-points) on 4 vCPUs (AMD EPYC), summing to 92 s.", "Together these used 20 vCPU-minutes."]}}